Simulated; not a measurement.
{"formula": "Lu6Ge4O17", "space_group": "P2/c", "property": "point defect", "of": {"defect": "O vacancy", "site": ["O", "2e", 0, 0.5296, 0.25]}, "method": {"name": "DD-RSH-CAM supercell at one k-point, with the atoms held where r²SCAN left them after a search in PBEsol, and corrected for its size", "program": "VASP 6.6.1, with our DFT code for the band gap and the permittivities, and pydefect 0.10.1 for the correction", "known_error": "Seven anion vacancies' levels were 0.2 eV from measured ones on average."}, "notes": ["In our tests on nine oxides of Zn, Cd or main-group metals, DD-RSH-CAM's gap was always wider than the measured one, by 0.7 eV on average. So this gap may be too wide, and levels may lie nearer one edge or both than is given.", "The remaining notes are on the crystal's structure and ground state.", "The gap in r²SCAN is typically 20 to 30% too narrow, by our tests."], "caution": "Some of these results are doubtful; see the notes after them.", "values": {"host_band_gap_eV": 7.17, "stable_charges": [2, 0], "further_charges_may_be_stable": true, "transition_levels": [{"charges": "+2/0", "above_valence_band_eV": 3.59, "below_conduction_band_eV": 3.57}]}, "structure": {"cell": {"a": 10.89, "b": 6.868, "c": 10.528, "beta": 111.58}, "sites": [["Lu", "4g", 0.073, 0.1617, 0.4266], ["Lu", "4g", 0.3304, 0.4053, 0.6946], ["Lu", "4g", 0.4515, 0.2533, 0.0256], ["Ge", "4g", 0.117, 0.3613, 0.8967], ["Ge", "4g", 0.2764, 0.0761, 0.229], ["O", "2e", 0, 0.5296, 0.25], ["O", "4g", 0.0549, 0.1558, 0.9488], ["O", "4g", 0.1286, 0.1426, 0.2482], ["O", "4g", 0.1461, 0.4477, 0.5128], ["O", "4g", 0.2573, 0.1122, 0.6119], ["O", "4g", 0.2597, 0.3239, 0.8623], ["O", "4g", 0.344, 0.2764, 0.1722], ["O", "4g", 0.4005, 0.0222, 0.3872], ["O", "4g", 0.4855, 0.4229, 0.6126]], "relaxed_in": "r²SCAN", "starting_structure": "a measured one from the Crystallography Open Database"}, "ground_state": {"method": "r²SCAN", "program": "our DFT code", "energy_above_hull_meV_per_atom": 14, "magnetic_order": "none"}, "notes_on_the_results": {"notes": ["Charges from +2 to 0 were calculated, in a supercell of 108 atoms whose images lie 12.0 Å apart. There, at one mean-value k-point, away from Γ, VASP relaxed nine defect structures with PBEsol, and then, with r²SCAN, the best at each charge that the defect held. A relaxation stops, often at its first step in the second functional, once it is predicted to gain under 4 meV more in the first or 8 meV in the second, and that gain is counted. One that runs out of steps may have up to 50 meV left. The size correction (after Kumagai and Oba) uses a static permittivity of 9.1 to 12.0 by axis. Of three sites it is on the one that is lowest at a charge of +2, by 0.25 and 0.38 eV in PBEsol. Its other charges were started only there, and on another site its levels may differ. Of the nine sites that O has, only three were calculated.", "VASP then ran DD-RSH-CAM on three of the defect's structures and on the perfect cell, with the atoms held. Those are the states that were stable in r²SCAN or might become so, and the hybrid hasn't tested any other charge. The valence-band top is the perfect cell's highest level, moved by r²SCAN's step from its k-point to the true top, and the gap of 7.2 eV is DD-RSH-CAM's by our DFT code. DD-RSH-CAM's share of exact exchange falls from 100% at short range to 29% at long range, which is the inverse of the crystal's electronic permittivity, and is half way between at 0.3 Å.", "As the Fermi level rises through the gap, the defect's charge goes from +2 to 0. (+2/0) lies 3.59 eV above the valence-band top and 3.57 eV below the conduction-band bottom. It takes more than one electron at once (negative U), and there the charge +1 lies 0.95 eV higher. No negative state was found to be stable in the gap.", "Counting from the valence-band top, the study from r²SCAN's energies, in HSE06's gap of 5.4 eV, has (+2/0) at 2.04 eV. That puts (+2/0) 3.34 eV below HSE06's conduction-band bottom.", "At a charge of +2, its 2 nearest Ge (at first 1.77 Å away) move about 0.7 Å outwards. At a charge of 0, its 2 nearest Ge (at first 1.77 Å away) move about 0.3 Å inwards.", "At a charge of 0, DD-RSH-CAM leaves a force of 1.1 eV/Å, net of any in the perfect cell, on an atom, so that state might gain up to some tenths of an eV by relaxing.", "No run was made at a negative charge, since the search stops where PBEsol shows no level of the defect's own for more electrons, so such a state isn't ruled out."]}, "run_times": {"this_property": ["Our DFT code, r²SCAN DFPT permittivity and Born charges with their ground state (54 atoms, 18 k-points, further k-points of its own for the field's response): 2.7 min on 16 vCPUs (AMD EPYC).", "Our DFT code, RPA@r²SCAN dielectric matrix at one q-point with its ground state (54 atoms, 2 k-points, 3,054 empty bands, 100 eV screening cutoff): 4.3 min on 16 vCPUs (AMD EPYC).", "Our DFT code, DD-RSH-CAM single point (54 atoms, 12 k-points): 9.2 min on 32 vCPUs (AMD EPYC).", "Our DFT code, DD-RSH-CAM's screened stand-in single point with band energies (54 atoms, 12 k-points, bands at 2 k-points): 8.8 min on 32 vCPUs (AMD EPYC).", "Our DFT code, r²SCAN single point (54 atoms, 18 k-points): 12 s on 16 vCPUs (AMD EPYC).", "Our DFT code, HSE06 single point with band energies (54 atoms, 12 k-points, bands at 2 k-points): 5.2 min on 32 vCPUs (AMD EPYC).", "Our DFT code, r²SCAN single point with band energies (54 atoms, 45 k-points, bands at 4 k-points): 24 s on 16 vCPUs (AMD EPYC).", "Our DFT code, r²SCAN DFPT Γ-point phonons, permittivity and Born charges with their ground state (54 atoms, 18 k-points, further k-points of its own for the field's response): 8.8 min on 16 vCPUs (AMD EPYC).", "pydefect, finite-size charge corrections, 10 runs: 2 to 3 s each on 4 vCPUs (AMD EPYC), summing to 28 s.", "Its runs, timed or not, include those on the perfect crystal, and the semilocal search for the defect's structures."]}}